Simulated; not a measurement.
{"formula": "Zr3Al4C6", "space_group": "R-3m", "property": "Seebeck coefficient against doping and temperature", "of": {"carriers": "holes"}, "method": {"name": "Boltzmann equation at a constant relaxation time, on HSE06's bands with spin–orbit coupling, as our own script fitted them to its levels and r²SCAN's", "program": "The DFT code and BoltzTraP2 26.3.1", "known_error": "In our tests on five undoped semimetals at 300 K, it had the wrong sign in two, and missed the measured coefficients by 8 to 79 μV/K, while it gave another, Fe₂VAl, a false gap of about 1 eV. In later tests with the DFT code on ScAs and WSi₂, whose bands overlap by over 1 eV, it had the right signs, and missed their small coefficients by up to 7 μV/K. Our only test on a doped crystal whose bands overlap by over 0.1 eV in r²SCAN was Cu₃SbSe₄, which is really a semiconductor, and there it missed measured coefficients by up to 370 μV/K. Our checks add no k-points between the lines that a note describes, so a value can occasionally be off by several times what they show, above all where many bands cross near an edge, as in a supercell."}, "notes": ["Each mass is that of one parabolic band with as many holes and the same conductivity or Seebeck coefficient. Those are of the holes alone, and count the undoped crystal's own among them.", "The values without an axis are for grains of all orientations side by side.", "While one sign of carrier conducts, the coefficient depends on how the relaxation time changes with energy, and not on its length. The second set of values has scattering in proportion to the density of states, which in doped crystals missed measurements by more, nearly always falling short, and sometimes had the wrong sign. Among undoped semimetals it had the measured sign in CoSi, NbP, NbAs, TaAs and ScAs, but on r²SCAN's bands not in Fe₂VAl.", "Doping only moves the Fermi level in the static crystal's bands, which is crude at 10²¹ per cm³. Phonon drag and polarons are left out, and whether the crystal can be so doped or so heated isn't calculated.", "The remaining notes are on the crystal's structure and ground state.", "A measured crystal that otherwise matches it is reported with a distortion to a lower symmetry, which the calculated one lacks."], "caution": "Some of these results are doubtful; see the notes after them.", "values": {"net_doping_per_cm3": [1e+18, 1e+19, 1e+20, 1e+21], "seebeck_coefficient_microvolt_per_K": {"300 K": [-2, -2, -1, 2], "600 K": [-1, -1, -1, 2], "900 K": [-1, -1, -1, 2]}, "seebeck_coefficient_with_scattering_by_density_of_states_microvolt_per_K": {"300 K": [-21, -21, -21, -6], "600 K": [-29, -29, -29, -18], "900 K": [-38, -38, -38, -29]}, "seebeck_coefficient_by_axis_microvolt_per_K": {"a": {"300 K": [-1, -1, -1, 2], "600 K": [-1, -1, -1, 2], "900 K": [-1, -1, -1, 1]}, "c": {"300 K": [-6, -6, -3, 8], "600 K": [-11, -11, -9, 11], "900 K": [-3, -3, -2, 15]}}, "conductivity_over_relaxation_time_1e18_per_ohm_m_s": {"300 K": [130, 130, 130, 130], "600 K": [130, 130, 130, 130], "900 K": [130, 130, 130, 140]}, "conductivity_over_relaxation_time_by_axis_1e18_per_ohm_m_s": {"a": {"300 K": [190, 190, 190, 190], "600 K": [190, 190, 190, 190], "900 K": [190, 190, 190, 190]}, "c": {"300 K": [15, 15, 15, 16], "600 K": [16, 16, 16, 16], "900 K": [17, 17, 17, 17]}}, "undoped_seebeck_coefficient_microvolt_per_K": {"300 K": -2, "600 K": -1, "900 K": -1}, "undoped_seebeck_coefficient_with_scattering_by_density_of_states_microvolt_per_K": {"300 K": -21, "600 K": -29, "900 K": -38}, "undoped_seebeck_coefficient_by_axis_microvolt_per_K": {"a": {"300 K": -1, "600 K": -1, "900 K": -1}, "c": {"300 K": -6, "600 K": -11, "900 K": -3}}, "undoped_conductivity_over_relaxation_time_1e18_per_ohm_m_s": {"300 K": 130, "600 K": 130, "900 K": 130}, "undoped_conductivity_over_relaxation_time_by_axis_1e18_per_ohm_m_s": {"a": {"300 K": 190, "600 K": 190, "900 K": 190}, "c": {"300 K": 15, "600 K": 16, "900 K": 17}}, "undoped_carriers_of_each_sign_per_cm3": {"300 K": 1.2e+21, "600 K": 1.2e+21, "900 K": 1.2e+21}, "fermi_level_below_the_valence_band_top_eV": {"300 K": [0.46, 0.46, 0.47, 0.55], "600 K": [0.45, 0.45, 0.46, 0.55], "900 K": [0.44, 0.44, 0.45, 0.55]}, "conductivity_mass_in_electron_masses": {"300 K": [0.83, 0.83, 0.85, 0.98], "600 K": [0.84, 0.84, 0.85, 0.96], "900 K": [0.85, 0.85, 0.87, 0.96]}, "seebeck_mass_in_electron_masses": {"300 K": [0.72, 0.73, 0.78, 1.3], "600 K": [0.88, 0.88, 0.91, 1.2], "900 K": [0.96, 0.96, 0.98, 1.2]}, "highest_power_factor_over_relaxation_time_1e10_W_per_m_K2_s": {"300 K": 0.066, "600 K": 0.075, "900 K": 0.057}, "doping_at_that_power_factor_per_cm3": {"300 K": 1e+21, "600 K": 1e+21, "900 K": 1e+21}, "seebeck_coefficient_at_that_power_factor_microvolt_per_K": {"300 K": 2, "600 K": 2, "900 K": 2}, "overlap_of_these_bands_eV": 1.01}, "structure": {"cell": {"a": 3.34, "c": 49.188}, "sites": [["Zr", "3a", 0, 0, 0], ["Zr", "6c", 0, 0, 0.3885], ["Al", "6c", 0, 0, 0.148], ["Al", "6c", 0, 0, 0.2314], ["C", "6c", 0, 0, 0.0837], ["C", "6c", 0, 0, 0.192], ["C", "6c", 0, 0, 0.3055]], "relaxed_in": "r²SCAN", "starting_structure": "a measured one from the Crystallography Open Database"}, "ground_state": {"method": "r²SCAN", "program": "dft", "energy_above_hull_meV_per_atom": 33, "magnetic_order": "none"}, "notes_on_the_results": {"notes": ["The bands are r²SCAN's, corrected by a fit to HSE06's own levels at 39 k-points. Near the edges the fit misses a point that is left out of it by about 8 meV, on average.", "The bands have an overlap of 1.01 eV, against an overlap of 1.04 eV in r²SCAN with spin–orbit coupling. A narrow gap or an overlap can change much with the method, and these results with it.", "The sums count the calculated bands' states within 1.2 eV of the band edges, with BoltzTraP2's limit on the Fermi function's argument (fd._FD_XMAX) set to 60. For the second set, our script finds the mean squared velocity at each energy in bins of 0.005 meV, on up to eight randomly shifted k-meshes.", "BoltzTraP2 interpolated the bands from 1,685 k-points that symmetry leaves distinct, and misses further points in and around the overlap by about 3 meV. The crystal's lattice planes lie up to 16.4 Å apart, so each k-point near a band edge was put on a line of 16 across the zone, at right angles to those planes. As a check, the sums were repeated with lines of half as many, and with a Fourier series that is smoother from one line to the next, and on a coarser mesh of the interpolated bands, each time with other random shifts. That changes the given tables of Seebeck coefficients and conductivities by 2% or less, with a coefficient's size taken as at least 86 μV/K and at most 500.", "If the real crystal has a gap, even HSE06 may leave it too narrow or closed, since the structure was relaxed without one, which can move the bonds that set it.", "The undoped crystal's own electrons and holes change the coefficient by 10 μV/K or more up to 10²¹ per cm³ at 300 K, up to 10²¹ at 600 K and up to 10²¹ at 900 K, and the second set's often at heavier doping and lower temperature too. Those values, of which some even have their sign reversed, hang on the overlap, and on giving electrons and holes the same relaxation time.", "The undoped values hang on the overlap, and the coefficient above all on the assumption that electrons and holes have the same relaxation time.", "The highest power factor is sought among the dopings of 10¹⁷ to 10²¹ per cm³ that give the coefficient the carriers' own sign, and leave the Fermi level within 0.5 eV of the overlap. At 300, 600 and 900 K it is still rising at one of those limits. At 300, 600 and 900 K its coefficient is under 100 μV/K in size, so the carriers' own conduction of heat would leave a poor thermoelectric.", "The remaining notes are on the crystal's structure and ground state.", "The crystal's relaxation began in space group R3m with 13 atoms in the primitive cell, and ended within 0.03 Å of the higher symmetry of space group R-3m."]}, "run_times": {"this_property": ["r²SCAN+SOC single point with band energies, 15 runs (13 atoms, 361 k-points): from 16 s (bands at 8 k-points) to 3.5 min (bands at 172 k-points) on 16 vCPUs, summing to 14 min.", "Gaussian-process model of a hybrid's correction to the bands, 3 runs: 2 s each on 4 vCPUs (AMD EPYC), summing to 6 s.", "HSE06+SOC single point with band energies, 2 runs (13 atoms, 49 k-points, light settings): 6.0 min (bands at 13 k-points) and 6.8 min (bands at 18 k-points) on 16 vCPUs (AMD EPYC).", "BoltzTraP2, band interpolation and Boltzmann transport, 4 runs (13 atoms, 12 bands): from 56 s (1,161 irreducible k-points) to 1.7 min (1,685 irreducible k-points) on 4 vCPUs (Intel Xeon), summing to 5.0 min.", "Together these used 7.4 vCPU-hours."]}}